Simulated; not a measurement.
{"formula": "Y2Ag2SeS3", "space_group": "Cm", "property": "lattice thermal conductivity", "of": {"temperature_K": 300}, "method": {"name": "the phonons' Boltzmann equation with three-phonon, four-phonon and isotope scattering, and wave-like tunnelling between branches, on forces from r²SCAN", "program": "The DFT code, phono3py 4.13 and FourPhonon 1.3, with our own scripts for the force constants", "known_error": "In our test of r²SCAN near 300 K on 7 crystals with such strongly damped phonons, it was typically a factor of 1.4 from the measured value, and mostly too low."}, "notes": ["Se and S are ordered here on sites with like surroundings, over which a real sample may mix them at random. The conductivity is the ordered model's. Scattering by disorder is left out, so the disordered alloy's may be several times lower, above all where it mixes unlike masses.", "The conductivity is a mean over directions, for the perfect lattice as it is at 0 K, whether or not that survives to this temperature.", "The force constants were fitted to the forces in 178 randomly displaced supercells, with Born charges found by perturbation theory with r²SCAN.", "The strongest bonds set the cubic forces' share, which says little of a loosely held atom.", "The carriers' medians are weighted by the heat that each mode carries, and that of the free path needn't be the product of the other two. These medians follow whichever modes still carry the heat, so more scattering can raise them.", "Branches are counted from the lowest at each wavevector.", "The phonons' mesh has 1,274 wavevectors, and a listed mode's share of the heat is that of all its equivalent wavevectors together. The modes nearest Γ also stand for the longer waves that the mesh misses, so their shares, and those of the lowest frequencies, depend on the mesh.", "Tunnelling between branches is in the conductivity, and is left out of the shares of the heat and of the medians.", "Wavevectors q are in the reciprocal axes of the conventional cell.", "The remaining notes are on the crystal's structure and ground state.", "r²SCAN puts Cu's and Ag's filled d levels too high, so such a compound's gap is typically 0.6 to 1.1 eV too narrow, and can close."], "caution": "Some of these results are doubtful; see the notes after them.", "values": {"conductivity_W_per_m_K": 1.6, "conductivity_by_axis_W_per_m_K": {"a": 1.6, "b": 1.6, "c": 1.6}, "principal_conductivities_W_per_m_K": [1.5, 1.6, 1.7], "isotopically_pure_conductivity_W_per_m_K": 1.6, "conductivity_in_100_nm_grains_W_per_m_K": 1.2, "conductivity_by_axis_within_one_100_nm_grain_W_per_m_K": {"a": 1.2, "b": 1.2, "c": 1.1}, "frequency_below_which_heat_is_carried_in_100_nm_grains_cm-1": {"50%": 50, "90%": 142}, "percent_of_heat_by_the_lowest_three_branches_in_100_nm_grains": 50, "lattice_thermal_diffusivity_mm2_per_s": 0.93, "isochoric_heat_capacity_MJ_per_m3_K": 1.74, "heat_carriers": {"median_free_path_nm": 21, "median_speed_km_per_s": 2.0, "median_lifetime_ps": 9.6, "percent_of_heat_capacity_that_carries_half_the_heat": 0.59}, "frequency_below_which_heat_is_carried_cm-1": {"50%": 34, "90%": 122}, "percent_of_heat_by_frequency_cm-1": {"0 to 20": 27, "20 to 40": 29, "40 to 60": 13, "60 to 80": 6, "80 to 100": 5, "100 to 120": 9, "120 to 140": 4, "140 to 160": 3, "over 160": 5}, "percent_of_heat_by_branch": {"1": 23, "2": 25, "3": 16, "4": 7, "5": 2, "6": 1, "7 to 24": 26}, "modes_that_carry_the_most_heat": [{"branch": 2, "at": "q = (1/7, 0, 0)", "equivalent_wavevectors": 2, "frequency_cm-1": 12, "speed_km_per_s": 2.4, "lifetime_ps": 160, "percent_of_heat": 3.8}, {"branch": 2, "at": "q = (0, 1/7, 0)", "equivalent_wavevectors": 2, "frequency_cm-1": 13, "speed_km_per_s": 2.4, "lifetime_ps": 140, "percent_of_heat": 3.4}, {"branch": 1, "at": "q = (0, 0, 1/13)", "equivalent_wavevectors": 2, "frequency_cm-1": 15, "speed_km_per_s": 2.3, "lifetime_ps": 110, "percent_of_heat": 3.3}, {"branch": 2, "at": "q = (0, 0, 1/13)", "equivalent_wavevectors": 2, "frequency_cm-1": 15, "speed_km_per_s": 2.3, "lifetime_ps": 100, "percent_of_heat": 3.0}, {"branch": 3, "at": "q = (0, 0, 1/13)", "equivalent_wavevectors": 2, "frequency_cm-1": 25, "speed_km_per_s": 3.8, "lifetime_ps": 32, "percent_of_heat": 2.5}, {"branch": 1, "at": "q = (1/7, 1/7, 0)", "equivalent_wavevectors": 4, "frequency_cm-1": 17, "speed_km_per_s": 2.2, "lifetime_ps": 66, "percent_of_heat": 2.5}, {"branch": 1, "at": "q = (0, 1/7, 0)", "equivalent_wavevectors": 2, "frequency_cm-1": 11, "speed_km_per_s": 2.1, "lifetime_ps": 100, "percent_of_heat": 2.0}, {"branch": 1, "at": "q = (1/7, 0, 0)", "equivalent_wavevectors": 2, "frequency_cm-1": 11, "speed_km_per_s": 2.2, "lifetime_ps": 99, "percent_of_heat": 1.9}], "heat_capacity_weighted_anharmonic_linewidth_percent_of_frequency": 4.1, "cubic_forces_at_classical_thermal_displacements_percent_of_harmonic": 23, "four_phonon_percent_of_heat_carrying_phonons_scattering": 13, "tunnelling_percent_of_conductivity": 12}, "structure": {"cell": {"a": 9.465, "b": 9.226, "c": 4.135, "beta": 90.85}, "sites": [["Ag", "4b", 0, 0.2493, 0], ["Y", "2a", 0.2401, 0, 0.7917], ["Y", "2a", 0.7544, 0, 0.2519], ["Se", "2a", 0.4501, 0, 0.3001], ["S", "2a", 0.0468, 0, 0.2802], ["S", "4b", 0.2482, 0.3004, 0.7555]], "relaxed_in": "r²SCAN", "starting_structure": "a calculated one from the Open Quantum Materials Database"}, "ground_state": {"method": "r²SCAN", "program": "dft", "energy_above_hull_meV_per_atom": 27, "magnetic_order": "none"}, "notes_on_the_results": {"notes": ["The direction of the lowest principal value lies 33° from the normal to a and b.", "The conductivity would be 15% higher without four-phonon scattering, and unchanged in the relaxation-time approximation.", "Our own correction for the longest sound waves, which phono3py's mesh samples poorly, gives 14% of the conductivity.", "The grains' walls are taken to scatter every phonon. The conductivity in grains includes 0.19 W/(m K) of tunnelling, which was calculated again with the walls' scattering added to the modes' widths. The values by axis within one grain include tunnelling.", "Tunnelling isn't calculated again for the mean values without four-phonon scattering and with one isotope of each element, but is held at 0.19 W/(m K).", "By the fitted force constants, the lowest optical mode at Γ is 37 cm⁻¹, moving the atoms mostly along c, with 94% of its kinetic energy on Ag; and the lowest mode of the waves that double the cell, at q = (0, 0, 1/2), is 33 cm⁻¹, moving the atoms mostly along c, with 95% of its kinetic energy on Ag. Under 40 cm⁻¹ the fit can be off by tens of cm⁻¹, and can hide a weak instability. A mode can be low because its atoms are heavy, so these shares needn't show which atom is held most loosely.", "At 300 K its phonons are strongly damped. Heat then also shifts their frequencies, which is left out, and can change the value by a third or more.", "A separate calculation of its harmonic spectrum, by frozen waves, found no imaginary mode at its own wavevectors."]}, "run_times": {"this_property": ["Drawing of randomly displaced supercells: 2 s on 4 vCPUs (AMD EPYC).", "r²SCAN single point, 98 runs: from 8 s (40 atoms, 12 k-points) to 23 s (40 atoms, 3×3×3 k-mesh) on 16 vCPUs (AMD EPYC), summing to 20 min.", "r²SCAN single point, 84 runs: from 17 s (24 atoms, 12 k-points) to 34 s (32 atoms, 12 k-points) on 4 vCPUs (AMD EPYC), summing to 35 min.", "r²SCAN DFPT permittivity and Born charges with their ground state (8 atoms, 128 k-points, further k-points of its own for the field's response): 24 s on 16 vCPUs (AMD EPYC).", "phono3py and FourPhonon, phonon Boltzmann transport with three-phonon scattering and randomly sampled four-phonon processes, after a fit of force constants to given forces (8 atoms, 1,274 three-phonon q-points): 5.9 min on 16 vCPUs (AMD EPYC).", "Together these used 9.3 vCPU-hours."]}}